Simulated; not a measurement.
{"formula": "Hf2Ni7", "space_group": "C2/m", "property": "electric field gradients and quadrupole couplings", "method": {"name": "r²SCAN", "program": "our DFT code", "known_error": "In our tests on 74 crystals, 83 quadrupole couplings of various elements lay typically 10% from the measured ones, and within 25% four times in five, though small ones can be far off."}, "notes": ["The gradients are for atoms at rest. Vzz is the tensor's principal value of largest size. A coupling is the size of eQVzz/h, for the isotope's tabulated quadrupole moment Q (Stone, IAEA, INDC(NDS)-0833, 2021). A site's number counts its element's sites in the structure's order.", "Spin–orbit coupling is left out, which can move the gradients at and beside Hf. In our tests it moved some heavy elements' by next to nothing, and Bi's in Bi₂Se₃ by over half."], "caution": "Some of these results are doubtful; see the notes after them.", "values": {"sites": {"Hf": {"Vzz_1e21_V_per_m2": 10.4, "asymmetry": 0.16, "Vzz_axis": "at 84° to its shortest bond (to Ni)", "isotope": "177Hf", "quadrupole_coupling_size_MHz": 848, "highest_NQR_line_MHz": 181}, "Ni1": {"Vzz_1e21_V_per_m2": -4.26, "asymmetry": 0.56, "isotope": "61Ni", "quadrupole_coupling_size_MHz": 16.7, "highest_NQR_line_MHz": 8.76}, "Ni2": {"Vzz_1e21_V_per_m2": -3.82, "asymmetry": 0.54, "isotope": "61Ni", "quadrupole_coupling_size_MHz": 15.0, "highest_NQR_line_MHz": 7.84}, "Ni3": {"Vzz_1e21_V_per_m2": -1.9, "asymmetry": 0.47, "isotope": "61Ni", "quadrupole_coupling_size_MHz": 7.46, "highest_NQR_line_MHz": 3.86}}}, "structure": {"cell": {"a": 4.617, "b": 8.125, "c": 6.21, "beta": 106.15}, "sites": [["Hf", "4i", 0.393, 0, 0.7285], ["Ni", "2a", 0, 0, 0], ["Ni", "4e", 0.25, 0.25, 0], ["Ni", "8j", 0.1286, 0.165, 0.3444]], "relaxed_in": "r²SCAN", "starting_structure": "a calculated one from the Materials Project"}, "ground_state": {"method": "r²SCAN", "program": "our DFT code", "energy_above_hull_meV_per_atom": 16, "magnetic_order": "none"}, "notes_on_the_results": {"notes": ["The gradient at Ni1, Ni2 and Ni3 is less sure than the known error says. In our repeats of gradients over 0.3 × 10²¹ V/m² that passed our other checks, our DFT code's and VASP's sizes differed by over a quarter at 17 of 48 sites of Ni and 12 of 44 of Ir, against 4% of all others.", "At Ni1, Ni2 and Ni3, a coarser mesh of k-points may change the gradient by up to a quarter, or by 0.04 × 10²¹ V/m² where it is small."]}, "run_times": {"this_property": ["Our DFT code, r²SCAN single point with electric field gradients, 2 runs (9 atoms): 49 s (1,728 k-points) and 71 s (3,600 k-points) on 16 vCPUs (AMD EPYC)."]}}